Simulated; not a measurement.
{"title": "A matched pair for the selective deposition of Mo: Mo(NtBu)₂(NMe₂)₂, with pyridine as the inhibitor, on W(110) and on Si₃N₄", "precursor": "Mo(NtBu)₂(NMe₂)₂ [bis(tert-butylimido)bis(dimethylamido)molybdenum]", "inhibitor": "pyridine", "co-reactant": "H₂ [hydrogen]", "series": ["Selective deposition: each precursor, after pyridine, on two surfaces. The first is bare W(110), and the second is amorphous Si₃N₄ with 4.3 NH₂ and 4.3 NH per nm²", "Selective deposition: Mo(NtBu)₂(NMe₂)₂ [bis(tert-butylimido)bis(dimethylamido)molybdenum], after each inhibitor, on two surfaces. The first is bare W(110), and the second is amorphous Si₃N₄ with 4.3 NH₂ and 4.3 NH per nm²"], "method": "Plane-wave PAW DFT, on periodic slabs. Learned potentials quenched any glass and proposed the poses and paths, and r²SCAN+rVV10 refined the lowest, so it gives the structures, bond lengths and charges. The other functionals' energies are single points on those structures, with hybrids only where the slab has a gap. A lower pose or path may exist, and only a few sorts of first reaction were searched. On a layer those were up to three sorts at what is left of the surface, and one attack on the inhibitor.", "known_errors": "Such calculations failed our test of whether they predict a measured selectivity. A kinetic rule, which we fixed beforehand, turned their energies into a call of growth on one surface, on the other, or with no selectivity. It was right for 22 of 50 published cases (44%), where always saying “no selectivity” is right for 25. Of the 25 selective cases it got 6 and had 3 backwards, and it called 9 of the other 25 selective. Where all the functionals agreed it was right for 19 of 38. On 24 further cases it got 11, as does that same guess. This tests the slabs, the energies and that rule together, and says nothing of any one energy's accuracy. The simpler comparisons of rates that are given here weren't tested themselves, and neither they nor the methods' agreement should be read as a forecast of whether or where a film grows. Each surface is one small, ideal patch, which is taken to stay as it is. A rate is that of the most reactive site that was found, however scarce, so a face with few such sites can seem as reactive as one with many. Steps, grain boundaries, dirt, later reactions, the precursor's decomposition in the gas and the growth of nuclei are left out, so a ratio of first steps' rates isn't a film's selectivity. This method's transition states missed our check against measurements: r²SCAN+rVV10 put 18 of 19, mostly of small molecules on silicon and metals, lower against the gas than experiments do, and was off by 0.38 eV on average (76% of their mean size, or 3.7 decades in a rate at 250 °C), and rev-vdW-DF2 by 0.30 eV (59%). A second check judged r²SCAN+rVV10's mean errors by pass marks that we fixed beforehand. Its measurements are mostly of small molecules, and its desorptions mostly of weakly bound ones, near 200 K. The 55 free-energy barriers to desorption from metals were 22% off, mostly too high, which passes, but is no better than guessing one value for all (rev-vdW-DF2 was 30% off, mostly too low, and misses). Without Au and Ag r²SCAN+rVV10's error is 32%, which would miss. The 31 on bare oxides and graphite were 18% off, which passes (rev-vdW-DF2 was 29% off, and misses). The 20 prefactors of desorption were 1.5 decades off, mostly too high, which only just passes, but is no better than guessing one value for all. The 16 free-energy barriers to a first reaction on metals were 26% off, mostly too low, which misses (rev-vdW-DF2 was 26% off, mostly too low, and misses). The 14 free-energy barriers to a layer's decomposition on metals were 51% off, mostly too high, which misses, and is no better than guessing one value for all (rev-vdW-DF2 was 50% off, and misses). The worst was four times too high, in a perfect layer that left its fragments no free site, and 3 more layers gave no value. The 10 chances that a precursor reacts at a collision were 4.2 decades off, too high in 8, which misses, and is no better than guessing one value for all (rev-vdW-DF2 was 4.0 decades off, too high in 8, and misses). About half of those references are our estimates from the dose that saturates a face, whereas the calculation is for its best site. The 12 chances that H₂ or CH₄ reacts at a collision with a metal were 1.6 decades off, too high in 12, which passes (rev-vdW-DF2 was 1.0 decades off, too high in 10, and passes). The 43 full layers' densities were 27% off, which misses. On metals the outcome was right for 42 of 43 molecules that react on heating, and 18 of 27 that leave whole, which misses. Another 5 of its slowest cases hadn't ended. No rate was checked for a precursor of Mo, Ru or Hf, on a native oxide, or for any precursor on a layer. The Si₃N₄ slab isn't in its lowest form. The values here count from the slab as it was prepared, unless they say otherwise.", "definitions": "Energies are electronic ones, in eV, with no zero-point term. A binding energy, a top and a reaction energy count from the surface and the molecule apart, and are negative where they lie lower. A reaction's top is its highest saddle, or what stands in for one, and its products may lie higher still. Its barrier is that top above the whole molecule's bound state, as it's given. No barrier was searched between that state and the gas or a path's start, so the desorption barrier is taken as the binding's size. A reaction's values are those of the site where its path was followed, and its product may lie lower at another. A table of the fastest reaction's rates takes each method's own fastest at each temperature. But on a layer each reaction's way in from the gas was followed too, and gives the top where it's the harder step. A layer's loss counts from the intact layer, with any co-reactant apart. It's that of one of the better-held molecules, so a weaker one may go sooner, and the last ones later. A method that has no value for it is given r²SCAN+rVV10's in the fates. Those and the uptakes are a freshly dosed layer's, before any co-reactant. A star marks what is bound to the surface, and ·H a molecule or ligand that has taken up a hydrogen.", "rates": {"about": "Rates are by transition-state theory, from each named method's energies on r²SCAN+rVV10's structures, with a value for each temperature. The spread is the range of the methods' logarithms. rev-vdW-DF2 and optB88-vdW are close kin, so their agreement shows little. Gases are ideal, with their translation, rigid rotation, symmetry number and spin. Calculated vibrations are r²SCAN+rVV10's harmonic ones, of the whole molecule and of the surface's light atoms that it engages. A small imaginary one counts as real, and any under 50 cm⁻¹ is raised to that. Estimated vibrations come from a rule of ours, which turns a gas's rigid motions into soft vibrations and is fitted to calculated ones, so their prefactors are only typical ones. On 919 calculated states, most of them outside that fit, it misses the free energy's thermal part by 12% on average (about 13-fold in a rate at 280 °C), and by far more with bulky ligands, so it's shifted to match a like calculated state where there is one. For a bulky precursor that is bonded or reacting on an insulator's layer, that shift instead comes from fits of ours to how tightly its structure is held, made on about 4,000 calculated states. With each face left out in turn, they miss those states' thermal part by 5% on average (about threefold in a rate at 250 °C). They're less sure in the most crowded states, and at a top that is no saddle. On a conductor's layer the same fits are used, and are less sure, since they were made on insulators. They're corrected there by half of their mean miss on the clean face, for that precursor or else for others. Every site is taken to cover 0.2 nm², to match the calculated one, to ignore its neighbours and to trap each molecule that strikes it while it's empty. Desorption follows from that by detailed balance. “At once” marks a constant over kT/h, about 10¹³ s⁻¹, where this theory fails and no spread is given. A reaction's rate is how fast an unreacted site is converted for good, if that were its only reaction. A product can fall back until its by-product leaves, or until a further step uses it up, which is assumed to take a second. Only the time that a site spends unreacted is counted, so a rate can exceed that step's. A layer's group that leaves as a molecule counts as lost only once it's in the gas. An H atom that splits off an arriving molecule on a metal is assumed not to return. The rate includes the wait for a molecule, so it can't exceed the collisions, and methods that all reach that limit may still differ on the barrier. Tunnelling, other conformers and a weakly bound molecule's free gliding are left out, so the spread isn't the whole error. These are single steps on an ideal face, and not rates of growth.", "celsius": [150, 250, 350], "pressures_Pa": {"precursor": 10, "inhibitor": 100, "co-reactant": 100}}, "surfaces": {"W(110)": {"is": "bare W(110)", "work_function_eV": {"r²SCAN+rVV10": 4.99}}, "Si₃N₄": {"is": "amorphous Si₃N₄ with 4.3 NH₂ and 4.3 NH per nm²", "note": "This is one patch of 1.2 nm² of one glass, whose sites differ from each other and from other patches'. Its top has tetrahedra that share an edge, which may be unusually reactive.", "slab's_band_edges_from_the_vacuum_eV": {"r²SCAN+rVV10": {"highest_filled": -4.53, "lowest_empty": -0.76}, "HSE06-D3(BJ)": {"highest_filled": -5.15, "lowest_empty": -0.75}}}}, "precursor_on_the_clean_surfaces": {"W(110)": {"cell": "1.48 nm², 84 atoms before the gas, 3×3 k-points and 510 eV", "whole_molecule": {"held_by": "4 bonds between its N and the face's W and 4 bonds between its Mo and the face's W", "shortest_distances_Å": {"its N to the face's W": 1.96, "its Mo to the face's W": 2.66}, "its_most_stretched_bond": "Mo–N, by 19%", "bader_charge_of_the_bound_molecule_e": -1.73, "binding_energy_eV": {"r²SCAN+rVV10": -5.56, "rev-vdW-DF2": -4.83, "optB88-vdW": -4.79, "spread": "0.77 eV (14%)"}, "vibrations": "calculated", "desorption": {"log10_prefactor_per_second_at_250_C": 24.5, "log10_rate_constant_per_second": {"r²SCAN+rVV10": [-42.0, -29.3, -20.7], "rev-vdW-DF2": [-33.3, -22.2, -14.7], "optB88-vdW": [-32.8, -21.8, -14.4], "spread": [9.2, 7.5, 6.3]}}}, "fastest_reaction_by_r²SCAN+rVV10_at_250_C": {"equation": "Mo(NtBu)₂(NMe₂)₂ → C₁₂H₂₉MoN₄* + H*, by C–H scission", "doubts": ["Some of these results are doubtful; see the notes after them."], "sort": "scission of one of its C–H bonds", "lengths_at_its_top_Å": {"C–H, parting": 1.54}, "bader_charge_of_the_gas's_atoms_at_its_end_e": -2.61, "reaction_energy_eV": {"r²SCAN+rVV10": -6.6, "rev-vdW-DF2": -5.7, "optB88-vdW": -5.53, "spread": "1.07 eV (16%)"}, "vibrations": "calculated and estimated", "log10_prefactor_per_second_at_250_C": 13.1, "notes_on_the_results": {"doubts": ["Its reaction energy is that of a lower form of the product, to which no way was calculated."]}}, "other_reactions": [{"equation": "Mo(NtBu)₂(NMe₂)₂ → Mo(NtBu)₂(NMe₂)* + NMe₂*", "doubts": ["Some of these results are doubtful; see the notes after them."], "r²SCAN+rVV10": {"reaction_energy_eV": -6.08}, "notes_on_the_results": {"doubts": ["One of its bonds parts where no saddle was located, so its saddle is that of another stage.", "Its saddle is very loose, or another motion's."]}}, {"equation": "Mo(NtBu)₂(NMe₂)₂ → Mo(NtBu)(NMe₂)₂* + NtBu*", "doubts": ["Some of these results are doubtful; see the notes after them."], "r²SCAN+rVV10": {"reaction_energy_eV": -6.84}, "notes_on_the_results": {"doubts": ["One of its bonds parts where no saddle was located, so its saddle is that of another stage."]}}]}, "Si₃N₄": {"cell": "2.33 nm², 210 atoms before the gas, 1×1 k-points and 510 eV", "whole_molecule": {"held_by": "no bond or hydrogen bond, going by distances", "shortest_distances_Å": {"its Mo to the face's H": 3.03}, "bader_charge_of_the_bound_molecule_e": -0.01, "binding_energy_eV": {"r²SCAN+rVV10": -1.11, "rev-vdW-DF2": -0.93, "optB88-vdW": -1.3, "HSE06-D3(BJ)": -1.22, "ωB97M-V": -1.21, "spread": "0.37 eV (33%)"}, "vibrations": "calculated", "desorption": {"log10_prefactor_per_second_at_250_C": 19.0, "log10_rate_constant_per_second": {"r²SCAN+rVV10": [7.0, 9.3, 10.9], "rev-vdW-DF2": [9.2, 11.1, 12.3], "optB88-vdW": [4.8, 7.5, 9.3], "HSE06-D3(BJ)": [5.7, 8.3, 10.0], "ωB97M-V": [5.8, 8.4, 10.0], "spread": [4.4, 3.6, 3.0]}}}, "fastest_reaction_by_r²SCAN+rVV10_at_250_C": {"equation": "N–H* + Mo(NtBu)₂(NMe₂)₂ → N–Mo(NtBu)₂(NMe₂)* + HNMe₂", "sort": "exchange of its NMe₂ with the face's N–H", "lengths_at_its_top_Å": {"N–H, parting": 1.27, "H–N, forming": 1.35, "Mo–N, forming": 2.37}, "reaction_energy_with_the_by_product_in_the_gas_eV": {"r²SCAN+rVV10": -0.75, "rev-vdW-DF2": -0.62, "optB88-vdW": -0.9, "HSE06-D3(BJ)": -1.0, "ωB97M-V": -0.89, "spread": "0.38 eV (51%)"}, "desorption_barrier_of_the_by_product_eV": "The products lie under 0.1 eV higher apart than where the path ended, which may be a strained state.", "vibrations": "calculated", "log10_prefactor_per_second_at_250_C": 10.0}, "other_reactions": [{"equation": "Mo(NtBu)₂(NMe₂)₂ → MoC₁₂H₃₀N₄*, with new covalent bonds, with further changes of bonds", "doubts": ["Some of these results are doubtful; see the notes after them."], "r²SCAN+rVV10": {"reaction_energy_eV": -1.83}, "notes_on_the_results": {"doubts": ["Bonds other than its own changed too, and the energies include that.", "Its reaction energy is that of a lower form of the product, to which no way was calculated."]}}, {"equation": "N–H* + Mo(NtBu)₂(NMe₂)₂ → N–Mo(NtBu)(NHtBu)(NMe₂)₂*", "r²SCAN+rVV10": {"reaction_energy_eV": -0.72}, "notes_on_the_results": {"doubts": ["At 250 °C its product mostly falls back.", "A path with a saddle 0.32 eV lower was passed over, for its poorer product or its other stages."]}}]}}, "inhibitor_on_the_clean_surfaces": {"W(110)": {"cell": "1.13 nm², 64 atoms before the gas, 3×3 k-points and 510 eV", "whole_molecule": {"held_by": "1 bond between its N and the face's W and 9 bonds between its C and the face's W", "shortest_distances_Å": {"its N to the face's W": 2.08, "its C to the face's W": 2.19}, "its_most_stretched_bond": "N–C, by 6%", "bader_charge_of_the_bound_molecule_e": -1.25, "binding_energy_eV": {"r²SCAN+rVV10": -3.34, "rev-vdW-DF2": -2.88, "optB88-vdW": -2.62, "spread": "0.72 eV (22%)"}, "vibrations": "calculated", "desorption": {"log10_prefactor_per_second_at_250_C": 18.5, "log10_rate_constant_per_second": {"r²SCAN+rVV10": [-21.6, -13.9, -8.7], "rev-vdW-DF2": [-16.1, -9.5, -5.0], "optB88-vdW": [-12.9, -6.9, -2.9], "spread": [8.7, 7.0, 5.8]}}}, "fastest_reaction_by_r²SCAN+rVV10_at_250_C": {"equation": "pyridine → C₅H₄N* + H*, by C–H scission", "doubts": ["Some of these results are doubtful; see the notes after them."], "sort": "scission of one of its C–H bonds", "lengths_at_its_top_Å": {"C–H, parting": 1.65}, "bader_charge_of_the_gas's_atoms_at_its_end_e": -1.91, "reaction_energy_eV": {"r²SCAN+rVV10": -3.61, "rev-vdW-DF2": -3.11, "optB88-vdW": -2.83, "spread": "0.78 eV (22%)"}, "vibrations": "calculated", "log10_prefactor_per_second_at_250_C": 13.5, "notes_on_the_results": {"doubts": ["By r²SCAN+rVV10 at 250 °C its H could return within a second, so its rate holds only if that H is carried off."]}}}, "Si₃N₄": {"cell": "1.16 nm², 105 atoms before the gas, 1×1 k-points and 510 eV", "whole_molecule": {"held_by": "1 bond between its N and the face's Si", "shortest_distances_Å": {"its N to the face's Si": 2.22}, "bader_charge_of_the_bound_molecule_e": 0.0, "binding_energy_eV": {"r²SCAN+rVV10": -0.68, "rev-vdW-DF2": -0.63, "optB88-vdW": -0.75, "HSE06-D3(BJ)": -0.72, "ωB97M-V": -0.72, "spread": "0.12 eV (18%)"}, "vibrations": "calculated", "desorption": {"log10_prefactor_per_second_at_250_C": 17.0, "log10_rate_constant_per_second": {"r²SCAN+rVV10": [10.3, 11.6, 12.4], "rev-vdW-DF2": [10.9, 12.1, 12.9], "optB88-vdW": [9.5, 10.9, 11.9], "HSE06-D3(BJ)": [9.8, 11.2, 12.1], "ωB97M-V": [9.8, 11.2, 12.1], "spread": [1.4, 1.2, 1.0]}}}, "reactions": "None was found, of the sorts that are searched."}}, "inhibitor_layers": {"W(110)": {"form": "a layer of C₅H₄N from pyridine, held by N–W and C–W bonds (pyridine → C₅H₄N* + ½ H₂)", "molecules_in_the_cell": 7, "molecules_per_nm2": 4.7, "height_Å": 5.1, "bonds_to_the_face": {"N–W": {"for_each_molecule": 1.6, "mean_Å": 2.21}, "C–W": {"for_each_molecule": 2.1, "mean_Å": 2.31}}, "share_of_the_face_hidden_from_above": 0.95, "widest_opening_from_above_Å": 1.1, "widest_opening_with_one_missing_Å": 2.1, "energy_of_adding_the_first_eV": {"r²SCAN+rVV10": -2.52, "rev-vdW-DF2": -2.24, "optB88-vdW": -2.05, "spread": "0.47 eV (19%)"}, "loss_by_H₂": {"equation": "C₅H₄N* + H₂ → pyridine + H*", "doubts": ["Some of these results are doubtful; see the notes after them."], "reaction_energy_with_the_by_product_in_the_gas_eV": {"r²SCAN+rVV10": 0.58, "rev-vdW-DF2": 0.52, "optB88-vdW": 0.58, "spread": "0.06 eV (10%)"}, "vibrations": "calculated", "notes_on_the_results": {"doubts": ["Its path passes through a minimum at -1.35 eV in r²SCAN+rVV10, and its rate includes the wait there, with another state's vibrations standing in for that minimum's.", "Its saddle is very loose, or another motion's.", "The layer is crowded, in that its weakest molecule gains 1.6 eV less than a lone one in r²SCAN+rVV10. Any one molecule's loss can relieve that, so a fast loss may only thin the layer."]}}}, "Si₃N₄": {"no_layer": "No layer was built, since by r²SCAN+rVV10 the whole molecule leaves within a second even at 100 °C, and no reaction that was found would leave a lasting product within an hour at 1 kPa and up to 400 °C."}}, "precursor_on_a_full_layer": {"W(110)": {"cell": "1.48 nm², with 154 atoms in the slab and its layer, 2×2 k-points and a cutoff of 510 eV", "not_searched": ["The clean face's reaction Mo(NtBu)₂(NMe₂)₂ → C₁₂H₂₉MoN₄* + H*, by C–H scission wasn't searched here."], "whole_molecule": {"held_by": "no bond or hydrogen bond, going by distances", "shortest_distances_Å": {"its H to an inhibitor's H": 2.03}, "height_of_its_Mo_above_the_undisturbed_layer's_highest_heavy_atom_Å": 4.0, "bader_charge_of_the_bound_molecule_e": 0.0, "binding_energy_eV": {"r²SCAN+rVV10": -0.74, "rev-vdW-DF2": -0.62, "optB88-vdW": -0.97, "spread": "0.35 eV (47%)"}, "vibrations": "estimated", "desorption": {"log10_rate_constant_per_second": {"r²SCAN+rVV10": [12.2, "at once", "at once"], "rev-vdW-DF2": ["at once", "at once", "at once"], "optB88-vdW": [9.5, 11.5, 12.8]}}}}}, "precursor_on_a_layer_with_one_molecule_missing": {"W(110)": {"cell": "1.48 nm², with 144 atoms in the slab and its layer, 2×2 k-points and a cutoff of 510 eV", "doubts": ["Some of these results are doubtful; see the notes after them."], "not_searched": ["The clean face's reaction Mo(NtBu)₂(NMe₂)₂ → C₁₂H₂₉MoN₄* + H*, by C–H scission wasn't searched here."], "whole_molecule": {"held_by": "no bond or hydrogen bond, going by distances", "shortest_distances_Å": {"its Mo to an inhibitor's H": 3.21}, "height_of_its_Mo_above_the_undisturbed_layer's_highest_heavy_atom_Å": 3.7, "bader_charge_of_the_bound_molecule_e": 0.0, "binding_energy_eV": {"r²SCAN+rVV10": -0.95, "rev-vdW-DF2": -0.8, "optB88-vdW": -1.16, "spread": "0.36 eV (38%)"}, "vibrations": "estimated", "desorption": {"log10_rate_constant_per_second": {"r²SCAN+rVV10": [9.7, 11.7, 12.9], "rev-vdW-DF2": [11.6, "at once", "at once"], "optB88-vdW": [7.3, 9.7, 11.3], "spread": [4.3, null, null]}}}, "fastest_reaction_by_r²SCAN+rVV10_at_250_C": {"equation": "[C₅H₄N]* + Mo(NtBu)₂(NMe₂)₂ → NMe₂* + [C₅H₄N]Mo(NtBu)₂(NMe₂)*, where the inhibitor's group is in square brackets", "doubts": ["Some of these results are doubtful; see the notes after them."], "sort": "an attack at the N that anchors the inhibitor, with a ligand going to the face's W", "lengths_at_its_top_Å": {"Mo–N, parting": 2.41, "Mo–N, forming": 2.34}, "vibrations": "estimated", "log10_prefactor_per_second_at_250_C": 8.5, "notes_on_the_results": {"doubts": ["By r²SCAN+rVV10 at 250 °C its product mostly falls back, so its rate rests on the assumed further step, and would be higher if that is quicker.", "The search took the layer to a lower form. Relaxed alone in r²SCAN+rVV10, it lies 0.11 eV lower for the reaction's top, and that energy counts from it. No barrier to the layer's change was calculated."]}}, "notes_on_the_results": {"doubts": ["The search took the layer to a lower form. Relaxed alone in r²SCAN+rVV10, it lies 0.28 eV lower for the bound precursor, and that energy counts from it. No barrier to the layer's change was calculated."]}}}, "comparison": {"about": "These are calculated steps on ideal slabs, and no forecast of whether or where a film grows, even where the methods agree. A rule that we built on such steps called 22 of 50 published cases of selective deposition rightly (44%), where always saying “no selectivity” gets 25. What follows comes from the same states as the rates above. The precursor's uptake is how often an empty site gains it for at least a second. Where the bound molecule stays that long, every collision is assumed to count, less any that a calculated saddle before that state turns back. Otherwise it's the collisions times the chance of its likeliest reaction that leaves its central atom there. It has a range where a product can fall back or carry that atom off, or where the whole molecule, if it ignored its neighbours, would fill most sites but leaves within a second, as the further step that uses that state up takes a second or no time. Where r²SCAN+rVV10 has a by-product leave within that second, its calculated exit is the further step, and gives no range. By our own criterion the inhibitor stays where a lone molecule takes the layer's form within 100 s at 100 Pa, and then can't return to the gas within a second. A form that loses an H to a metal, or an acidic one to a bare metallic nitride's N or a metal's adsorbed O (whose hop to the metal is assumed), stays instead unless it's over 0.2 eV uphill in free energy, with that H adsorbed or gone as H₂ at 0.1 Pa, and always where we lack the H's energy. The layer is then taken to be complete, unless heat removes one of its molecules, or takes one over the top of a scission on a metal (other than a β hydrogen's), within a second, which may only thin it, and the precursor then has no rate. Nor has it where a form that wouldn't last crosses such a top, or loses one of two fragments other than H, sooner than it returns to the gas. Otherwise, where no form stays the surface is taken to be clean, though a few molecules may still break there, and where only another form does, whose layer wasn't calculated, the precursor has no rate. A layer is full by our own cut-off on what a further molecule gains, and a missing molecule's site is as it was before the inhibitor came. Further bonds, cross-links and reactions of a molecule's leftover ligands are left out, and only a few sorts of loss were searched. A form that has given off a by-product is assumed not to return, though on a hydroxylated oxide it might, by taking a neighbouring OH's proton.", "the_inhibitor's_fate": {"W(110)": {"note": "These leave out its decomposition, which has no calculated rate.", "r²SCAN+rVV10": ["stays unless it decomposes", "stays unless it decomposes", "stays unless it decomposes"], "rev-vdW-DF2": ["stays unless it decomposes", "stays unless it decomposes", "stays unless it decomposes"], "optB88-vdW": ["stays unless it decomposes", "stays unless it decomposes", "stays unless it decomposes"]}, "Si₃N₄": {"r²SCAN+rVV10": ["doesn't stay", "doesn't stay", "doesn't stay"], "rev-vdW-DF2": ["doesn't stay", "doesn't stay", "doesn't stay"], "optB88-vdW": ["doesn't stay", "doesn't stay", "doesn't stay"], "HSE06-D3(BJ)": ["doesn't stay", "doesn't stay", "doesn't stay"], "ωB97M-V": ["doesn't stay", "doesn't stay", "doesn't stay"]}}, "log10_of_the_precursor's_uptake_on_W(110)_over_that_on_Si₃N₄": {"without the inhibitor": {"r²SCAN+rVV10": [4.6, 5.5, 6.0], "rev-vdW-DF2": [6.9, 7.3, 7.6], "optB88-vdW": [2.8, 4.0, 4.8], "spread": [4.1, 3.3, 2.8]}}, "at_250_C": {"the inhibitor": "By r²SCAN+rVV10, on W(110) the inhibitor stays unless it decomposes, and on Si₃N₄ it doesn't stay. On W(110) H₂ removes a better-held molecule of the layer in very roughly 10^1 s (C₅H₄N* + H₂ → pyridine + H*, +0.6 eV), which may only thin it, as it's crowded. What that leaves can differ from the calculated gap. On W(110) no rate is given for the layer's loss by heat.", "without the inhibitor": "By r²SCAN+rVV10, on W(110) the precursor binds by 5.6 eV and stays, and is assumed to be taken up at every collision, which is an upper limit, as any barrier on its way in is left out. On Si₃N₄ the precursor is taken up by reacting (N–H* + Mo(NtBu)₂(NMe₂)₂ → N–Mo(NtBu)₂(NMe₂)* + HNMe₂), at about 10^-1 s⁻¹. Its calculated uptake is at least tenfold faster on W(110) by all 3 methods. It's over 1 s⁻¹ on both by optB88-vdW."}}, "run_times": {"about": "Measured hours of all the calculations that this pair draws on, most of which other records share. A card is a GPU.", "programs": ["dft", "dft", "PET-MAD-S 1.6.0", "dft-python", "simple-dftd3 1.7"], "r²SCAN+rVV10": {"core_hours": 2206.1, "card_hours": 0.87}, "rev-vdW-DF2": {"core_hours": 207.35}, "optB88-vdW": {"core_hours": 225.82}, "HSE06-D3(BJ)": {"core_hours": 2.06, "card_hours": 0.08}, "ωB97M-V": {"core_hours": 0.23, "card_hours": 0.29}, "searches, and other runs": {"core_hours": 584.31, "card_hours": 0.23}}}